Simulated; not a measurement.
{"formula": "NaUO3", "space_group": "Pnma", "property": "refractive index and optical absorption", "method": {"name": "r²SCAN+U by independent particles, moved to HSE06's gap, without excitons, local fields, phonons or spin–orbit coupling", "program": "dft", "known_error": "We have no test on magnets, and in our tests on 54 other crystals with direct gaps over 1.2 eV, it missed the refractive index measured below the gap by 3% on average."}, "notes": ["Spin–orbit coupling, which is left out, splits a partly filled f shell, and may change the gap and this spectrum markedly.", "The onsets share the error of HSE06's gap. We have no test on such magnets, and in our tests on four magnetic dioxides of actinides HSE06 missed the measured gap by 0.3 eV on average.", "The remaining notes are on the crystal's structure and ground state.", "The ground state's moments on uranium are the spins alone, without the orbital moments that spin–orbit coupling brings. The real moments on uranium, and their order, may be quite different, or they may vanish.", "In our tests on UO₂, CeO₂ and CeF₃, the gap in r²SCAN+U was about 1 to 3 eV too narrow (against the measured gaps in Chen and Kaltsoyannis, J. Phys. Chem. C 126, 11426, 2022; Lukens et al., Chemical Science, 2023; and Itoh et al., Journal of Luminescence, 2009).", "With spin–orbit coupling a gap in r²SCAN+U is usually too narrow, so it needn't be nearer the real one than the gap without.", "r²SCAN+U can choose the wrong magnetic order, or give one to a crystal that really has none."], "caution": "Some of these results are doubtful; see the notes after them.", "structure": {"cell": {"a": 5.914, "b": 8.281, "c": 5.765}, "sites": [["Na", "4c", 0.0353, 0.25, 0.4933], ["U", "4a", 0, 0, 0], ["O", "4c", 0.4641, 0.25, 0.5998], ["O", "8d", 0.1986, 0.5522, 0.6958]], "relaxed_in": "r²SCAN+U (U = 1 eV on uranium)", "starting_structure": "a measured one from the Crystallography Open Database"}, "values": {"refractive_index_at_long_wavelengths": 2.01, "electronic_permittivity": 4.04, "refractive_index_at_589_nm": 2.06, "birefringence_at_long_wavelengths": 0.003, "birefringence_at_589_nm": 0.004, "abbe_number": 29, "onset_of_direct_absorption_at_1_per_μm_eV": 4.93, "onset_above_band_gap_eV": 1.16, "onset_of_direct_absorption_at_10_per_μm_eV": 5.23, "direct_absorption_at_589_nm_per_μm": 0, "efficiency_of_an_ideal_solar_cell_0.5_μm_thick_by_direct_absorption_percent": 0.0}, "ground_state": {"method": "r²SCAN+U", "program": "dft", "energy_above_hull_meV_per_atom": 0, "magnetic_order": "antiferromagnetic"}, "notes_on_the_results": {"notes": ["Every transition is moved up by 1.34 eV, which makes the least direct gap 3.78 eV, as in HSE06. That is also its band gap.", "The transition across r²SCAN+U's least direct gap, at Γ, is forbidden or nearly so: its Kane energy 2|p|²/m is under 0.01 eV. The first transition at that point whose mean Kane energy is 1 eV or more lies 1.69 eV higher.", "Direct absorption that is under 1 per μm, but can still matter in a thick piece, begins at the least direct gap of 3.78 eV.", "Some polarisation reaches 1 per μm at 4.25 eV, but from 4.31 to 4.92 eV none does, and only at 4.95 eV do they all. By axis, it is first reached at 4.95 eV along a, 4.92 eV along b and 4.25 eV along c. In between, the strongest absorption falls back to 0.23 per μm, at 4.49 eV.", "Up to 11 eV, the mean ε₂, smoothed, has peaks of 5.1 at 5.8 eV, 5.6 at 7.4 eV, 4.8 at 8.7 eV and 4.1 at 10.3 eV.", "In a magnet one shift for all transitions is crude, and those within an ion's own shell, which colour many such crystals, are missing. With uranium, spin–orbit coupling could lower the edge by anything from almost nothing to about 1.2 eV, depending on which states form it. If p, d or f levels of uranium form a band edge, spin–orbit coupling mixes them, which can brighten a weak or forbidden transition, though not one that parity forbids, and can shrink the spread between polarisations. r²SCAN+U misplaces the f levels of uranium, so the transitions from or to them are unreliable.", "A weaker band lies below the main absorption, and the onset at 1 per μm may be either's."]}, "run_times": {"this_property": ["HSE06 single point with band energies, 2 runs (20 atoms, 24 k-points, bands at 5 k-points, spin-polarised): 4.2 to 5.0 min each on 16 vCPUs (AMD EPYC).", "PBEsol+U single point, 2 runs (20 atoms, 8 k-points, spin-polarised): 15 to 18 s each on 4 vCPUs (AMD EPYC).", "PBEsol+U search for the lowest filling of the orbitals (20 atoms, 8 k-points, spin-polarised, light settings): 19 s on 4 vCPUs (AMD EPYC).", "r²SCAN+U single point with independent-particle optics, 2 runs (20 atoms, 150 k-points, spin-polarised): 87 s (1 k-point for the optics, 77 empty bands) and 17 min (109 empty bands) on 16 vCPUs (AMD EPYC).", "Together these used 7.3 vCPU-hours."]}}